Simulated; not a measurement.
{"material": "amorphous SiO₂/largely crystalline HfO₂ with an oxide layer of Mg", "family": "dipole layers between amorphous silica and largely crystalline hafnia", "design": {"dopant": "Mg", "codopant": null, "share": 50}, "added_cations_1e14_per_cm2": {"Mg": 7.26}, "method": "Learned potentials made this structure. NEP89 quenched the two films, and PET-MAD relaxed them, and then, with every mass set to 25 u, melted the middle of the stack at 5000 K, held it at 3200 K for 4.5 ps, cooled it to 1400 K in 9 ps and then to 100 K, and relaxed it. r²SCAN at 500 eV (PAW, Γ point, dipole correction) then relaxed it for up to 12 steps, towards 0.12 eV/Å. Atoms tagged 0 stayed where the potentials put them, and those tagged 2 moved as one body. A threshold shift is the vacuum step of a blank, which is the same stack with a layer of HfO₂, less this stack's.", "check_against_measurements": "This method missed its check: for six elements, differences between mean shifts were 0.32 V off, where 0.25 was allowed and predicting no change gives 0.44. That supports a large change's direction, and not its size. The other quantities are unchecked.", "limits": "There is no silicon channel, gate metal or fixed charge, and the layer was put at the interface by hand. The potentials have no explicit long-range electrostatics. PET-MAD's energies favour large dipoles more than r²SCAN's do, so it probably exaggerates differences between layers. The slab's free faces can set its gap.", "note": "This is one small glass. Its step scatters by about 0.8 V from glass to glass, so only the mean of many is a prediction. A state's shares are as the DFT code divides it among the atoms, and another division would give other shares.", "caution": "Some of these results are doubtful; see the notes after them.", "zero_of_the_shifts": "The blank only adds HfO₂ to HfO₂, which should shift nothing, yet its vacuum step lies 0.26 ± 0.05 V from that of the stack with no layer, for an unknown cause. So the zero of these shifts is unsure by about that much, and those from the blank were mostly more negative than the measured ones.", "threshold_shift_of_all_cells_V": {"mean": -0.404, "standard_error": 0.085, "cells": 128, "mean_from_the_stack_with_no_layer": -0.139}, "r2SCAN": {"vacuum_step_hafnia_less_silica_eV": -1.069, "slab_gap_eV": 3.802, "highest_filled_state_shares": {"O": 0.94, "Si": 0.02, "Hf": 0.02, "Mg": 0.01}, "lowest_empty_state_shares": {"O": 0.44, "Si": 0.0, "Hf": 0.56, "Mg": 0.0}, "threshold_shift_V": -0.606, "largest_force_left_eV_per_angstrom": 0.118, "dopants": {"Mg": {"effective_coordination_number": 4.3, "oxygen_bond_angstrom": 2.033, "share_of_its_oxygens_on_Si": 0.7, "share_of_its_oxygens_on_Hf": 0.5}}, "Si_O_Si_bridges": 39, "oxygens_on_one_Si": 18, "O_O_bonds": 0}, "structure_from_the_learned_potentials": {"cell_angstrom": [10.5, 10.5, 28.0], "elements": "O O O Si O O O Si Si Si O O O O Si O O O O O O O O O O Si Si O O O Si Si O Si O O Si O O O Si Si Si O Si O O Si O O O O O O O O Si O Si O O Si Si O Si O Si Si O Si O O O Hf O O Hf O O Hf O O O Hf O O Hf Hf Hf O O Hf Hf O O O Hf Hf O O O O O O O Hf O Hf Hf Hf O O O O O O O Hf O O Hf O O Hf O Hf O O O Hf Hf O Hf O O O O O O O O Hf Hf O O O O Mg Mg O Mg Mg O O Mg O Mg Mg Mg O", "tags": "1001110110101101100000101001101011100010000010100111001000101100001101112212211111121222211122112122221221111212122211112211211111112121122221211111111111111111", "positions_angstrom": [[6.343, 6.255, 11.788], [8.244, 7.063, 5.138], [1.873, 1.411, 6.957], [3.506, 3.866, 12.093], [0.913, 6.443, 12.682], [2.238, 6.238, 10.176], [1.326, 9.439, 7.226], [5.623, 0.61, 15.401], [9.767, 2.616, 9.586], [7.905, 9.722, 8.433], [7.394, 4.549, 17.314], [9.821, 8.393, 6.416], [6.651, 8.72, 12.187], [10.381, 3.605, 13.062], [4.308, 3.884, 6.346], [0.531, 0.959, 13.059], [6.075, 2.865, 9.599], [9.495, 9.501, 8.763], [7.973, 9.884, 5.222], [5.726, 4.216, 5.623], [7.394, 2.097, 5.49], [3.8, 10.243, 7.451], [7.456, 3.941, 11.588], [7.485, 3.846, 7.539], [7.443, 5.795, 9.515], [7.238, 3.66, 5.926], [0.405, 1.994, 6.706], [0.376, 2.339, 10.715], [8.928, 6.314, 11.679], [1.698, 5.361, 7.693], [3.508, 9.086, 10.829], [2.68, 9.256, 8.074], [3.928, 3.883, 10.553], [0.378, 10.471, 14.347], [8.418, 1.884, 10.104], [7.784, 0.582, 7.552], [1.443, 4.853, 6.162], [3.001, 4.612, 5.652], [4.52, 3.406, 13.245], [8.394, 4.509, 5.148], [8.338, 4.94, 8.397], [3.43, 1.327, 7.347], [1.965, 6.646, 8.632], [0.536, 7.417, 8.689], [6.399, 7.393, 13.015], [4.382, 4.26, 7.95], [9.384, 4.195, 9.399], [0.031, 8.687, 7.819], [7.431, 8.528, 7.395], [2.452, 9.601, 9.667], [4.036, 10.225, 11.858], [4.662, 8.283, 10.138], [0.649, 3.451, 6.069], [0.347, 5.81, 5.359], [7.028, 9.677, 9.747], [4.195, 2.248, 6.259], [9.213, 5.822, 5.674], [9.158, 5.789, 7.301], [7.699, 5.517, 11.18], [9.852, 1.128, 5.826], [3.116, 5.394, 12.479], [0.654, 2.454, 12.33], [8.248, 0.815, 5.998], [3.086, 7.684, 8.013], [8.273, 8.459, 5.979], [10.147, 2.132, 8.102], [2.184, 6.57, 11.771], [4.557, 3.253, 9.225], [3.798, 1.894, 8.819], [7.115, 2.529, 10.789], [9.682, 9.325, 14.167], [2.727, 8.115, 11.969], [9.233, 1.066, 20.586], [5.31, 9.902, 21.287], [4.208, 0.506, 14.649], [4.036, 2.76, 22.485], [5.509, 6.223, 20.974], [8.107, 9.546, 17.211], [9.756, 7.853, 20.163], [3.644, 4.663, 18.44], [2.282, 1.257, 17.324], [4.671, 7.408, 16.555], [0.156, 10.112, 18.635], [2.929, 7.785, 22.231], [4.614, 4.441, 16.608], [1.141, 4.436, 20.792], [5.403, 2.689, 20.944], [7.863, 1.023, 22.123], [0.472, 6.432, 20.774], [5.39, 9.599, 19.113], [9.803, 4.003, 16.47], [9.028, 3.8, 18.393], [2.689, 4.438, 22.094], [3.49, 9.74, 22.68], [9.06, 3.95, 20.378], [7.406, 6.886, 19.85], [0.071, 2.634, 21.051], [1.249, 9.871, 17.065], [6.108, 8.171, 21.776], [6.958, 6.01, 22.472], [3.895, 4.343, 20.449], [6.424, 4.408, 20.568], [6.272, 2.107, 15.169], [8.823, 9.544, 22.085], [1.235, 8.38, 21.322], [0.914, 6.127, 16.926], [2.311, 2.75, 12.355], [7.103, 0.183, 18.562], [8.292, 5.374, 15.626], [8.084, 7.644, 21.646], [0.071, 2.62, 18.742], [9.232, 2.692, 22.604], [1.861, 3.188, 15.05], [1.558, 2.768, 22.657], [1.66, 6.194, 22.536], [1.213, 0.777, 21.116], [2.945, 9.411, 17.96], [8.631, 7.75, 18.462], [1.753, 9.678, 14.719], [4.838, 2.777, 18.654], [10.32, 9.873, 20.523], [3.963, 7.813, 20.573], [8.073, 9.377, 19.659], [6.099, 3.043, 17.036], [6.247, 0.08, 22.862], [4.344, 6.021, 15.283], [5.003, 6.1, 18.928], [7.713, 7.226, 14.039], [7.964, 7.11, 16.604], [4.128, 7.894, 18.413], [0.996, 2.629, 16.721], [0.256, 8.027, 17.03], [7.995, 4.336, 21.97], [5.532, 0.733, 17.056], [6.526, 0.961, 20.558], [2.455, 6.579, 18.377], [2.385, 6.043, 15.403], [6.757, 2.775, 22.453], [9.388, 6.069, 21.982], [3.913, 0.963, 20.609], [4.114, 6.051, 22.494], [8.129, 8.805, 15.362], [2.788, 1.159, 22.255], [7.643, 2.141, 18.152], [9.94, 5.862, 18.518], [6.744, 4.742, 14.626], [6.595, 9.919, 14.92], [6.432, 3.18, 13.463], [3.229, 2.16, 14.171], [0.1, 0.761, 15.778], [9.726, 7.103, 13.228], [6.004, 10.34, 11.425], [10.126, 6.094, 15.036], [6.542, 1.64, 11.985], [6.454, 7.846, 10.264], [1.864, 4.279, 17.597], [3.859, 0.719, 18.401], [3.43, 9.416, 13.628], [1.02, 4.891, 14.062], [4.995, 7.326, 13.828]]}, "structure_after_r2SCAN": {"cell_angstrom": [10.5, 10.5, 28.0], "elements": "O O O Si O O O Si Si Si O O O O Si O O O O O O O O O O Si Si O O O Si Si O Si O O Si O O O Si Si Si O Si O O Si O O O O O O O O Si O Si O O Si Si O Si O Si Si O Si O O O Hf O O Hf O O Hf O O O Hf O O Hf Hf Hf O O Hf Hf O O O Hf Hf O O O O O O O Hf O Hf Hf Hf O O O O O O O Hf O O Hf O O Hf O Hf O O O Hf Hf O Hf O O O O O O O O Hf Hf O O O O Mg Mg O Mg Mg O O Mg O Mg Mg Mg O", "tags": "1001110110101101100000101001101011100010000010100111001000101100001101112212211111121222211122112122221221111212122211112211211111112121122221211111111111111111", "positions_angstrom": [[6.323, 6.252, 11.743], [8.244, 7.063, 5.138], [1.873, 1.411, 6.957], [3.543, 3.894, 12.064], [0.907, 6.405, 12.582], [2.265, 6.204, 10.152], [1.326, 9.439, 7.226], [5.688, 0.621, 15.261], [9.784, 2.625, 9.571], [7.905, 9.722, 8.433], [7.399, 4.574, 17.155], [9.821, 8.393, 6.416], [6.697, 8.716, 12.088], [10.376, 3.576, 12.938], [4.308, 3.884, 6.346], [0.611, 0.941, 12.921], [6.1, 2.824, 9.541], [9.495, 9.501, 8.763], [7.973, 9.884, 5.222], [5.726, 4.216, 5.623], [7.394, 2.097, 5.49], [3.8, 10.243, 7.451], [7.44, 3.947, 11.53], [7.485, 3.846, 7.539], [7.413, 5.79, 9.478], [7.238, 3.66, 5.926], [0.405, 1.994, 6.706], [0.454, 2.335, 10.62], [8.911, 6.336, 11.593], [1.698, 5.361, 7.693], [3.513, 9.085, 10.8], [2.68, 9.256, 8.074], [4.013, 3.92, 10.541], [0.425, 10.455, 14.199], [8.456, 1.881, 10.121], [7.784, 0.582, 7.552], [1.443, 4.853, 6.162], [3.001, 4.612, 5.652], [4.524, 3.429, 13.238], [8.394, 4.509, 5.148], [8.338, 4.94, 8.397], [3.43, 1.327, 7.347], [1.965, 6.646, 8.632], [0.536, 7.417, 8.689], [6.402, 7.418, 12.938], [4.382, 4.26, 7.95], [9.378, 4.199, 9.4], [0.031, 8.687, 7.819], [7.431, 8.528, 7.395], [2.446, 9.61, 9.662], [4.069, 10.212, 11.82], [4.643, 8.261, 10.098], [0.649, 3.451, 6.069], [0.347, 5.81, 5.359], [7.0, 9.692, 9.718], [4.195, 2.248, 6.259], [9.213, 5.822, 5.674], [9.158, 5.789, 7.301], [7.677, 5.523, 11.136], [9.852, 1.128, 5.826], [3.176, 5.43, 12.458], [0.702, 2.447, 12.231], [8.248, 0.815, 5.998], [3.086, 7.684, 8.013], [8.273, 8.459, 5.979], [10.147, 2.132, 8.102], [2.212, 6.57, 11.732], [4.58, 3.245, 9.209], [3.798, 1.894, 8.819], [7.126, 2.522, 10.747], [9.744, 9.303, 13.988], [2.726, 8.116, 11.932], [9.284, 1.089, 20.399], [5.361, 9.925, 21.1], [4.259, 0.501, 14.542], [4.087, 2.783, 22.297], [5.56, 6.246, 20.787], [8.174, 9.588, 17.051], [9.817, 7.885, 19.979], [3.667, 4.702, 18.266], [2.314, 1.269, 17.144], [4.638, 7.348, 16.375], [0.181, 10.137, 18.45], [2.98, 7.808, 22.043], [4.612, 4.432, 16.43], [1.192, 4.459, 20.604], [5.454, 2.712, 20.757], [7.914, 1.046, 21.935], [0.523, 6.455, 20.587], [5.437, 9.604, 18.917], [9.811, 4.003, 16.299], [9.042, 3.81, 18.221], [2.74, 4.462, 21.906], [3.541, 9.763, 22.492], [9.112, 3.977, 20.197], [7.463, 6.889, 19.673], [0.122, 2.657, 20.864], [1.288, 9.878, 16.893], [6.159, 8.194, 21.588], [7.009, 6.033, 22.284], [3.946, 4.366, 20.261], [6.474, 4.431, 20.38], [6.34, 2.114, 15.03], [8.874, 9.567, 21.897], [1.286, 8.403, 21.134], [0.936, 6.141, 16.778], [2.347, 2.783, 12.264], [7.156, 0.201, 18.399], [8.273, 5.413, 15.49], [8.135, 7.667, 21.458], [0.092, 2.634, 18.564], [9.283, 2.716, 22.416], [1.858, 3.196, 14.905], [1.609, 2.792, 22.469], [1.71, 6.217, 22.348], [1.264, 0.8, 20.928], [2.978, 9.417, 17.778], [8.687, 7.784, 18.296], [1.799, 9.671, 14.608], [4.87, 2.803, 18.487], [10.371, 9.896, 20.335], [4.014, 7.836, 20.385], [8.093, 9.382, 19.509], [6.116, 3.064, 16.886], [6.298, 0.103, 22.674], [4.335, 5.978, 15.086], [5.045, 6.12, 18.738], [7.718, 7.241, 13.945], [7.973, 7.152, 16.467], [4.171, 7.913, 18.234], [0.999, 2.639, 16.581], [0.261, 8.049, 16.87], [8.046, 4.359, 21.782], [5.58, 0.749, 16.907], [6.577, 0.984, 20.37], [2.48, 6.6, 18.234], [2.384, 6.033, 15.255], [6.808, 2.798, 22.265], [9.439, 6.092, 21.794], [3.964, 0.986, 20.421], [4.165, 6.074, 22.306], [8.196, 8.828, 15.23], [2.839, 1.182, 22.068], [7.665, 2.172, 17.998], [9.963, 5.876, 18.339], [6.713, 4.806, 14.483], [6.659, 9.932, 14.777], [6.445, 3.207, 13.366], [3.24, 2.133, 14.096], [0.106, 0.757, 15.611], [9.745, 7.145, 13.111], [6.023, 10.349, 11.392], [10.114, 6.114, 14.908], [6.533, 1.652, 11.942], [6.444, 7.844, 10.197], [1.878, 4.294, 17.438], [3.89, 0.727, 18.227], [3.529, 9.341, 13.588], [0.978, 4.869, 13.956], [4.978, 7.416, 13.716]]}, "notes_on_the_results": {"known_limit": "The melt's height was fixed by an assumed volume for each oxide, mostly near its crystal's, so the added thickness largely repeats that input, and says little about which volumes suit a glass. Also, the blank's own HfO₂ opens about two Si–O–Si bridges a cell, and leaves about four more oxygens on one Si, so a gain in bridges against the blank needn't mean that a layer makes any. "}, "run_times": ["melt and quench of 2 cells with the learned potential PET-MAD, 64 runs (160 atoms): 1,959 to 4,689 s each on 4 vCPUs (AMD EPYC, Intel Xeon).", "r²SCAN relaxation, 128 runs (160 atoms): 95 to 532 s each on 16 vCPUs (AMD EPYC, Intel Xeon).", "HSE06 single point, 4 runs (160 atoms): 400 to 609 s each on 16 vCPUs (AMD EPYC, Intel Xeon)."]}